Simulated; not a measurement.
{"formula": "Zr2Pt9Bi", "space_group": "P4/mmm", "property": "orbital make-up of the electronic states", "method": {"name": "r²SCAN, with Löwdin's projections of the states", "program": "our DFT code", "known_error": "In our tests on 61 crystals, our DFT code and VASP agreed within 0.05 eV on a centre and 1 point on a share nine times in ten, but another choice of orbitals often changes a share by 10 to 60% of itself, and typically moves a centre by 0.1 eV, or by 0.3 for an early metal's d and 0.7 for a metal's p."}, "notes": ["Our DFT code projects the states on free atoms' orbitals, made orthogonal by Löwdin's method, and our own script averages over energy, so counts and shares are approximate.", "A shell's centre is the mean energy of the middle 80% of its filled states, over all its element's atoms, and its marks are the means around their 10% and 90% points. Its count includes its share of the bonds, so a formally empty shell has one too.", "Energies are from the Fermi level, and states are counted down to −12 eV, or −17 for Zr 4d, Bi 6s and Bi 6p. A shell may have gaps between its marks, so its centre is a mean and needn't be a level. Weight in a distant band can pull a mark far out, and the centre too.", "Densities of states are of both spins, and are converged to about 5%, except beside narrow peaks and in dips. Those at the Fermi level are averaged over about 0.1 eV, so beside a steep edge they take in its tail.", "The rest of the states lies in shells that aren't named, such as most elements' outer s, or in no orbital, as between the atoms. Most metals' empty p shells aren't projected on, so their neighbours' counts and shares take in part of that weight.", "These states are calculated without spin–orbit coupling, which would split Bi 6p and Pt 5d."], "structure": {"cell": {"a": 4.052, "c": 12.256}, "sites": [["Zr", "2g", 0, 0, 0.3369], ["Pt", "1c", 0.5, 0.5, 0], ["Pt", "2e", 0, 0.5, 0.5], ["Pt", "2h", 0.5, 0.5, 0.3373], ["Pt", "4i", 0, 0.5, 0.1788], ["Bi", "1a", 0, 0, 0]], "relaxed_in": "r²SCAN", "starting_structure": "a calculated one from the Alexandria database"}, "values": {"filled_shells": {"Zr 4d": {"electrons_per_atom": 2.8, "centre_eV": -4.25, "lower_mark_eV": -6.6, "upper_mark_eV": -1.6}, "Pt 5d": {"electrons_per_atom": 9.0, "centre_eV": -3.82, "lower_mark_eV": -6.1, "upper_mark_eV": -1.6}, "Bi 6s": {"electrons_per_atom": 1.8, "centre_eV": -11.76, "lower_mark_eV": -13.4, "upper_mark_eV": -3.1}, "Bi 6p": {"electrons_per_atom": 3.0, "centre_eV": -5.38, "lower_mark_eV": -7.8, "upper_mark_eV": -1.2}}, "states_at_the_fermi_level_per_eV_per_atom": 0.32, "mean_states_per_eV_per_atom_in_ranges_from_the_fermi_level": {"−1.5 to 0 eV": 0.48, "−0.3 to 0 eV": 0.2, "0 to 0.3 eV": 0.68, "0 to 1.5 eV": 0.66}, "shares_at_the_fermi_level_percent": {"Pt 5d": 49, "Bi 6p": 20, "Zr 4d": 13, "Bi 6s": 2, "the rest": 16}, "states_at_the_fermi_level_per_eV_per_atom_of_its_element": {"Zr 4d": 0.26, "Pt 5d": 0.21, "Bi 6s": 0.095, "Bi 6p": 0.76}}, "ground_state": {"method": "r²SCAN", "program": "our DFT code", "energy_above_hull_meV_per_atom": 70, "magnetic_order": "none"}, "notes_on_the_results": {"notes": ["Within 1.5 eV of the Fermi level the density of states, per eV and atom and averaged over about 0.1 eV, is highest (1.24) at the upper end of that range. Within 1.5 eV of the Fermi level it is lowest (0.19) at −0.15 eV."]}, "run_times": {"this_property": ["Our DFT code, r²SCAN single point with density of states (12 atoms, 243 k-points, 1,536-point k-mesh for the density of states): 55 s on 16 vCPUs (Intel Xeon)."]}}